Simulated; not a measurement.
{"formula": "Ni9SnSb2", "space_group": "P4/mmm", "property": "relaxed structure and formation energy", "method": {"name": "r²SCAN", "program": "dft", "known_error": "On alloys and other crystals with few anions or none in our tests, it missed measured formation enthalpies by 0.05 eV per atom and volumes by 1.5% on average. Its competing phases and elements may have used any of our builds. Put on one zero, their energies agreed within 0.13 meV per atom in nine of ten, but about one magnetic run in fifty ended in another state."}, "notes": ["A learned potential took the relaxation's first steps, and DFT finished it. No distortion of lower symmetry was looked for, except any that an order of spins or orbitals brings, so the crystal may be unstable against one.", "The values with spin–orbit coupling rest on a further run, with no atom moved. All the others leave it out.", "The hull is built from a list of measured and predicted phases of these elements, in the same method. Most of those were relaxed by a learned potential and then loosely by DFT, which in a few left the potential's cell as it was.", "In our tests the cohesive energies of 22 transition metals missed by 0.4 eV per atom on average, and a compound carries its elements' errors in proportion.", "The states at the Fermi level are averaged over about 0.1 eV.", "A label such as Ni1 counts that element's sites, in the structure's order.", "The formation energy is relative to ferromagnetic fcc Ni, grey Sn and rhombohedral Sb.", "Our list of phases has no other structure of this formula, so none was compared.", "r²SCAN puts grey tin, the reference for Sn, about 0.1 eV per atom too far below white tin, the metal (against the real difference in Mehl et al., arXiv:2010.07168). So a metal's formation energy can be about 0.1 eV too high for each Sn atom, as our fit to measured intermetallics also finds, with a wide scatter. That changes its energy above the hull only where elemental Sn is a competing phase."], "values": {"formation_energy_eV_per_atom": -0.108, "energy_above_hull_meV_per_atom": 22, "cohesive_energy_eV_per_atom": 4.29, "band_gap_eV": 0.0, "states_at_fermi_level_per_eV_per_atom": 0.65, "unenhanced_sommerfeld_coefficient_mJ_per_K2_per_mol_of_atoms": 1.52, "density_g_per_cm3": 9.81, "volume_Å3_per_atom": 12.56, "magnetic_order": "none", "formation_energy_with_spin_orbit_eV_per_atom": -0.105, "band_gap_with_spin_orbit_eV": 0.0, "states_at_fermi_level_with_spin_orbit_per_eV_per_atom": 0.65, "dimensions_of_bonding": 3, "is_polar": false, "nearest_neighbours_Å": {"Ni–Sb": 2.59, "Ni–Ni": 2.6, "Ni–Sn": 2.61}, "neighbours": {"Ni1": "4 Sn at 2.61 Å and 8 Ni at 2.62 Å [cuboctahedron]", "Ni2": "8 Ni (4 at 2.60 and 4 at 2.61 Å) and 4 Sb at 2.61 Å [cuboctahedron]", "Ni3": "8 Ni (4 at 2.60 and 4 at 2.61 Å) and 4 Sb at 2.61 Å [cuboctahedron]", "Ni4": "2 Sb at 2.59 Å, 8 Ni (6 at 2.61 and 2 at 2.62 Å) and 2 Sn at 2.62 Å [cuboctahedron]", "Sn": "12 Ni (4 at 2.61 and 8 at 2.62 Å) [cuboctahedron]", "Sb": "12 Ni (4 at 2.59 and 8 at 2.61 Å) [cuboctahedron]"}, "shortest_distances_of_other_pairs_Å": {"Sn–Sb": 3.68, "Sn–Sn": 3.69, "Sb–Sb": 3.69}, "lowest_mixture_of_other_formulas": [{"formula": "Ni", "share_of_atoms": 0.458}, {"formula": "NiSb", "space_group": "P6_3/mmc", "share_of_atoms": 0.333, "formation_energy_eV_per_atom": -0.255, "structure_is_from": "the Materials Project"}, {"formula": "Ni3Sn2", "space_group": "Pnma", "share_of_atoms": 0.208, "formation_energy_eV_per_atom": -0.215, "structure_is_from": "the Materials Project"}], "energy_above_that_mixture_meV_per_atom": 22}, "structure": {"cell": {"a": 3.691, "c": 11.057}, "sites": [["Ni", "1a", 0, 0, 0], ["Ni", "2e", 0, 0.5, 0.5], ["Ni", "2g", 0, 0, 0.335], ["Ni", "4i", 0, 0.5, 0.168], ["Sn", "1c", 0.5, 0.5, 0], ["Sb", "2h", 0.5, 0.5, 0.3327]], "relaxed_in": "r²SCAN", "before_relaxation": {"source": "a calculated one from the Alexandria database", "space_group": "P4/mmm", "cell": {"a": 3.732, "c": 11.186}, "sites": [["Ni", "1a", 0, 0, 0], ["Ni", "2e", 0, 0.5, 0.5], ["Ni", "2g", 0, 0, 0.3351], ["Ni", "4i", 0, 0.5, 0.1681], ["Sn", "1c", 0.5, 0.5, 0], ["Sb", "2h", 0.5, 0.5, 0.3327]]}}, "notes_on_the_results": {"notes": ["The relaxed crystal is itself among the listed phases, one from Alexandria.", "No lower state came from starting with parallel or opposed spins."]}, "run_times": {"relaxation_and_ground_state": ["The learned potential PET-OMat, first guess at the structure, which DFT may not use (12 atoms): 7 s on 4 vCPUs (Intel Xeon).", "r²SCAN single point, 14 runs (12 atoms): from 13 s (196 k-points, light settings) to 43 s (196 k-points, spin-polarised, light settings) on 4 vCPUs (AMD EPYC), summing to 5.1 min.", "r²SCAN relaxation (12 atoms, 256 k-points, 5 steps): 8 s on 16 vCPUs (AMD EPYC).", "r²SCAN single point with band energies (12 atoms, 288 k-points, bands at 149 k-points): 13 s on 16 vCPUs (AMD EPYC).", "r²SCAN single point with density of states (12 atoms, 128 k-points, 1,024-point k-mesh for the density of states): 22 s on 4 vCPUs (AMD EPYC).", "r²SCAN+SOC single point with density of states (12 atoms, 128 k-points, 1,024-point k-mesh for the density of states): 37 s on 16 vCPUs (AMD EPYC).", "Together these used 38 vCPU-minutes."]}}